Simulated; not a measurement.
{"material": "amorphous Nb₂Si₂O₉ on GaN", "family": "amorphous insulators on GaN and silicon carbide", "design": {"channel": "GaN", "host": "Nb", "guest": "Si", "share": 0.5, "nitrogen": 0}, "what": "one periodic stack of amorphous Nb₂Si₂O₉ and GaN(0001), with two interfaces", "formula": "Ga120Nb18H18N120O90Si18", "method": "Quenched from the melt with the learned potential PET-MAD, and partly relaxed in r²SCAN with the channel's inner planes held. The barriers use this stack's line-up, HSE06 edges for the channel, and dielectric-dependent PBE0 edges for the vibrating glass. The channel is two mirrored halves, whose backs are capped with hydrogen and face each other across a gap.", "check_against_measurements": {"summary": "Barriers for holes were compared with 18 photoemission values from three groups, mostly of simple oxides on GaN. A change of insulator within one group's values was 0.63 eV off, against 1.03 eV for predicting no change, but among the metal oxides alone it was hardly better than predicting no change. Barriers for electrons failed the same check (1.6 eV off, no better than no change), and oxynitrides, the interface's own dipole and the other properties are unchecked.", "properties": {"barrier for holes": {"bar": "missed, with an error in a change of 0.63 eV, where 0.5 was allowed and predicting no change gives 1.03", "least_change_taken_as_resolved": "0.65 eV"}}, "failed": {"barrier for electrons": "an error in a change of 1.63 eV, against a bar of 0.50 and 1.60 for predicting no change"}}, "known_limit": "Against 12 measured cases on GaN and SiC, ten of this method's conduction edges were within about 0.8 eV, as often high as low. MgO's was about 3 eV too low, and that of an oxide of Al and Ti 1.5 eV too high. So a change in the barrier for electrons between insulators was no better than predicting none.", "caveats": ["By our own rule, a cell is partly crystallised if its cations' strongest Bragg peak is over half a perfect crystal's. Glassy ones have 0.15 to 0.4 of it, and some lie between.", "The hybrid's gaps of these glasses can miss those of real films by about 2 eV either way. Silica's is 9.9 eV against a measured 8.9 (Afanas'ev and Stesmans, 2000), and MgO's barriers on GaN are 2.3 eV for holes and 0.1 for electrons, against a measured 1.2 and 2.8 (Supardan and colleagues, 2019)."], "against_photoemission": "This very pair wasn't compared. In the check's SiO₂ on GaN, the barrier for holes is within 0.1 eV of the median of 2 series of measurements (whose values span 1.2 eV). This design may miss by another amount.", "quench_ps": 13.8, "partly_crystallised": false, "strongest_bragg_peak_of_the_cations": 0.201, "barriers_ev": {"electrons": 1.968, "holes": 1.568}, "r2scan_gap_at_one_k_point_ev": 2.313, "largest_force_left_ev_angstrom": 0.121, "structure_from_learned_potential": {"lattice_angstrom": [[9.567, 5.524, 0.0], [-9.567, 5.524, 0.0], [0.0, 0.0, 50.791]], "sites_fractional": [["Ga", 0.998, 0.5097, 0.5518], ["Ga", 0.1719, 0.8364, 0.5529], ["Ga", 0.0056, 0.0002, 0.5529], ["Ga", 0.166, 0.3418, 0.5518], ["Ga", 0.3355, 0.6705, 0.5524], ["Ga", 0.3376, 0.1728, 0.5497], ["Ga", 0.5042, 0.5045, 0.5505], ["Ga", 0.6686, 0.836, 0.5523], ["Ga", 0.5024, 0.0029, 0.5516], ["Ga", 0.6672, 0.3352, 0.5524], ["Ga", 0.8365, 0.6708, 0.5514], ["Ga", 0.8342, 0.1705, 0.5524], ["N", 0.1701, 0.6702, 0.5394], ["N", 0.3369, 0.0044, 0.5392], ["N", 0.1662, 0.1731, 0.5404], ["N", 0.3359, 0.5044, 0.54], ["N", 0.5021, 0.8358, 0.5394], ["N", 0.5034, 0.3386, 0.539], ["N", 0.6684, 0.6715, 0.539], ["N", 0.8395, 0.0035, 0.5408], ["N", 0.6671, 0.1683, 0.5396], ["N", 0.8285, 0.5018, 0.5388], ["N", 0.0067, 0.836, 0.5397], ["N", 0.9978, 0.3397, 0.5403], ["Ga", 0.1673, 0.6674, 0.5013], ["Ga", 0.3337, 0.9997, 0.501], ["Ga", 0.1659, 0.1673, 0.5014], ["Ga", 0.3338, 0.501, 0.5012], ["Ga", 0.5002, 0.8334, 0.5012], ["Ga", 0.5013, 0.3343, 0.5008], ["Ga", 0.6671, 0.6677, 0.5009], ["Ga", 0.8343, 0.0003, 0.5017], ["Ga", 0.6664, 0.1668, 0.5012], ["Ga", 0.8324, 0.5001, 0.5009], ["Ga", 0.0014, 0.8336, 0.5013], ["Ga", 0.9992, 0.3343, 0.5014], ["N", 0.0, 0.5, 0.4887], ["N", 0.1667, 0.8333, 0.4887], ["N", 0.0, 0.0, 0.4887], ["N", 0.1667, 0.3333, 0.4887], ["N", 0.3333, 0.6667, 0.4887], ["N", 0.3333, 0.1667, 0.4887], ["N", 0.5, 0.5, 0.4887], ["N", 0.6667, 0.8333, 0.4887], ["N", 0.5, 0.0, 0.4887], ["N", 0.6667, 0.3333, 0.4887], ["N", 0.8333, 0.6667, 0.4887], ["N", 0.8333, 0.1667, 0.4887], ["Ga", 0.0, 0.5, 0.4501], ["Ga", 0.1667, 0.8333, 0.4501], ["Ga", 0.0, 0.0, 0.4501], ["Ga", 0.1667, 0.3333, 0.4501], ["Ga", 0.3333, 0.6667, 0.4501], ["Ga", 0.3333, 0.1667, 0.4501], ["Ga", 0.5, 0.5, 0.4501], ["Ga", 0.6667, 0.8333, 0.4501], ["Ga", 0.5, 0.0, 0.4501], ["Ga", 0.6667, 0.3333, 0.4501], ["Ga", 0.8333, 0.6667, 0.4501], ["Ga", 0.8333, 0.1667, 0.4501], ["N", 0.1667, 0.6667, 0.4375], ["N", 0.3333, 1.0, 0.4375], ["N", 0.1667, 0.1667, 0.4375], ["N", 0.3333, 0.5, 0.4375], ["N", 0.5, 0.8333, 0.4375], ["N", 0.5, 0.3333, 0.4375], ["N", 0.6667, 0.6667, 0.4375], ["N", 0.8333, 1.0, 0.4375], ["N", 0.6667, 0.1667, 0.4375], ["N", 0.8333, 0.5, 0.4375], ["N", 0.0, 0.8333, 0.4375], ["N", 1.0, 0.3333, 0.4375], ["Ga", 0.1667, 0.6667, 0.399], ["Ga", 0.3333, 1.0, 0.399], ["Ga", 0.1667, 0.1667, 0.399], ["Ga", 0.3333, 0.5, 0.399], ["Ga", 0.5, 0.8333, 0.399], ["Ga", 0.5, 0.3333, 0.399], ["Ga", 0.6667, 0.6667, 0.399], ["Ga", 0.8333, 1.0, 0.399], ["Ga", 0.6667, 0.1667, 0.399], ["Ga", 0.8333, 0.5, 0.399], ["Ga", 0.0, 0.8333, 0.399], ["Ga", 1.0, 0.3333, 0.399], ["N", 0.0, 0.5, 0.3864], ["N", 0.1667, 0.8333, 0.3864], ["N", 0.0, 0.0, 0.3864], ["N", 0.1667, 0.3333, 0.3864], ["N", 0.3333, 0.6667, 0.3864], ["N", 0.3333, 0.1667, 0.3864], ["N", 0.5, 0.5, 0.3864], ["N", 0.6667, 0.8333, 0.3864], ["N", 0.5, 0.0, 0.3864], ["N", 0.6667, 0.3333, 0.3864], ["N", 0.8333, 0.6667, 0.3864], ["N", 0.8333, 0.1667, 0.3864], ["Ga", 0.0, 0.5, 0.3479], ["Ga", 0.1667, 0.8333, 0.3479], ["Ga", 0.0, 0.0, 0.3479], ["Ga", 0.1667, 0.3333, 0.3479], ["Ga", 0.3333, 0.6667, 0.3479], ["Ga", 0.3333, 0.1667, 0.3479], ["Ga", 0.5, 0.5, 0.3479], ["Ga", 0.6667, 0.8333, 0.3479], ["Ga", 0.5, 0.0, 0.3479], ["Ga", 0.6667, 0.3333, 0.3479], ["Ga", 0.8333, 0.6667, 0.3479], ["Ga", 0.8333, 0.1667, 0.3479], ["N", 0.1667, 0.6667, 0.3353], ["N", 0.3333, 1.0, 0.3353], ["N", 0.1667, 0.1667, 0.3353], ["N", 0.3333, 0.5, 0.3353], ["N", 0.5, 0.8333, 0.3353], ["N", 0.5, 0.3333, 0.3353], ["N", 0.6667, 0.6667, 0.3353], ["N", 0.8333, 1.0, 0.3353], ["N", 0.6667, 0.1667, 0.3353], ["N", 0.8333, 0.5, 0.3353], ["N", 0.0, 0.8333, 0.3353], ["N", 1.0, 0.3333, 0.3353], ["H", 0.3333, 1.0, 0.3152], ["H", 0.1667, 0.1667, 0.3152], ["H", 0.3333, 0.5, 0.3152], ["H", 0.5, 0.8333, 0.3152], ["H", 0.6667, 0.6667, 0.3152], ["H", 0.6667, 0.1667, 0.3152], ["H", 0.8333, 0.5, 0.3152], ["H", 0.0, 0.8333, 0.3152], ["H", 1.0, 0.3333, 0.3152], ["Ga", 0.9994, 0.5005, 0.0063], ["Ga", 0.1733, 0.8387, 0.998], ["Ga", 0.992, 0.9932, 0.0001], ["Ga", 0.1675, 0.3337, 0.0002], ["Ga", 0.3349, 0.6685, 0.0017], ["Ga", 0.3212, 0.1628, 0.9975], ["Ga", 0.4965, 0.4989, 0.0013], ["Ga", 0.6617, 0.8319, 0.0015], ["Ga", 0.5069, 0.0036, 0.9981], ["Ga", 0.6656, 0.3332, 0.9999], ["Ga", 0.8303, 0.6677, 0.9986], ["Ga", 0.8337, 0.1708, 0.0016], ["N", 0.1664, 0.6689, 0.0123], ["N", 0.3391, 0.0061, 0.0112], ["N", 0.1576, 0.1615, 0.0128], ["N", 0.3308, 0.4997, 0.0139], ["N", 0.4988, 0.8372, 0.0136], ["N", 0.4939, 0.3286, 0.0113], ["N", 0.6669, 0.6653, 0.0131], ["N", 0.8289, 0.0003, 0.0131], ["N", 0.6662, 0.1702, 0.0134], ["N", 0.8331, 0.5035, 0.0126], ["N", 0.0015, 0.8287, 0.0117], ["N", 0.0028, 0.3361, 0.0135], ["Ga", 0.1684, 0.6691, 0.0516], ["Ga", 0.3352, 0.0018, 0.05], ["Ga", 0.1659, 0.1656, 0.0509], ["Ga", 0.3329, 0.4997, 0.0516], ["Ga", 0.5005, 0.835, 0.0514], ["Ga", 0.4982, 0.3315, 0.0504], ["Ga", 0.667, 0.6665, 0.0513], ["Ga", 0.8331, 0.9999, 0.0513], ["Ga", 0.6656, 0.1665, 0.0512], ["Ga", 0.8316, 0.5007, 0.0516], ["Ga", 0.0006, 0.8324, 0.0504], ["Ga", 0.0008, 0.3323, 0.0521], ["N", 0.0, 0.5, 0.0637], ["N", 0.1667, 0.8333, 0.0637], ["N", 0.0, 0.0, 0.0637], ["N", 0.1667, 0.3333, 0.0637], ["N", 0.3333, 0.6667, 0.0637], ["N", 0.3333, 0.1667, 0.0637], ["N", 0.5, 0.5, 0.0637], ["N", 0.6667, 0.8333, 0.0637], ["N", 0.5, 0.0, 0.0637], ["N", 0.6667, 0.3333, 0.0637], ["N", 0.8333, 0.6667, 0.0637], ["N", 0.8333, 0.1667, 0.0637], ["Ga", 0.0, 0.5, 0.1023], ["Ga", 0.1667, 0.8333, 0.1023], ["Ga", 0.0, 0.0, 0.1023], ["Ga", 0.1667, 0.3333, 0.1023], ["Ga", 0.3333, 0.6667, 0.1023], ["Ga", 0.3333, 0.1667, 0.1023], ["Ga", 0.5, 0.5, 0.1023], ["Ga", 0.6667, 0.8333, 0.1023], ["Ga", 0.5, 0.0, 0.1023], ["Ga", 0.6667, 0.3333, 0.1023], ["Ga", 0.8333, 0.6667, 0.1023], ["Ga", 0.8333, 0.1667, 0.1023], ["N", 0.1667, 0.6667, 0.1149], ["N", 0.3333, 1.0, 0.1149], ["N", 0.1667, 0.1667, 0.1149], ["N", 0.3333, 0.5, 0.1149], ["N", 0.5, 0.8333, 0.1149], ["N", 0.5, 0.3333, 0.1149], ["N", 0.6667, 0.6667, 0.1149], ["N", 0.8333, 1.0, 0.1149], ["N", 0.6667, 0.1667, 0.1149], ["N", 0.8333, 0.5, 0.1149], ["N", 0.0, 0.8333, 0.1149], ["N", 1.0, 0.3333, 0.1149], ["Ga", 0.1667, 0.6667, 0.1534], ["Ga", 0.3333, 1.0, 0.1534], ["Ga", 0.1667, 0.1667, 0.1534], ["Ga", 0.3333, 0.5, 0.1534], ["Ga", 0.5, 0.8333, 0.1534], ["Ga", 0.5, 0.3333, 0.1534], ["Ga", 0.6667, 0.6667, 0.1534], ["Ga", 0.8333, 1.0, 0.1534], ["Ga", 0.6667, 0.1667, 0.1534], ["Ga", 0.8333, 0.5, 0.1534], ["Ga", 0.0, 0.8333, 0.1534], ["Ga", 1.0, 0.3333, 0.1534], ["N", 0.0, 0.5, 0.166], ["N", 0.1667, 0.8333, 0.166], ["N", 0.0, 0.0, 0.166], ["N", 0.1667, 0.3333, 0.166], ["N", 0.3333, 0.6667, 0.166], ["N", 0.3333, 0.1667, 0.166], ["N", 0.5, 0.5, 0.166], ["N", 0.6667, 0.8333, 0.166], ["N", 0.5, 0.0, 0.166], ["N", 0.6667, 0.3333, 0.166], ["N", 0.8333, 0.6667, 0.166], ["N", 0.8333, 0.1667, 0.166], ["Ga", 0.0, 0.5, 0.2045], ["Ga", 0.1667, 0.8333, 0.2045], ["Ga", 0.0, 0.0, 0.2045], ["Ga", 0.1667, 0.3333, 0.2045], ["Ga", 0.3333, 0.6667, 0.2045], ["Ga", 0.3333, 0.1667, 0.2045], ["Ga", 0.5, 0.5, 0.2045], ["Ga", 0.6667, 0.8333, 0.2045], ["Ga", 0.5, 0.0, 0.2045], ["Ga", 0.6667, 0.3333, 0.2045], ["Ga", 0.8333, 0.6667, 0.2045], ["Ga", 0.8333, 0.1667, 0.2045], ["N", 0.1667, 0.6667, 0.2171], ["N", 0.3333, 1.0, 0.2171], ["N", 0.1667, 0.1667, 0.2171], ["N", 0.3333, 0.5, 0.2171], ["N", 0.5, 0.8333, 0.2171], ["N", 0.5, 0.3333, 0.2171], ["N", 0.6667, 0.6667, 0.2171], ["N", 0.8333, 1.0, 0.2171], ["N", 0.6667, 0.1667, 0.2171], ["N", 0.8333, 0.5, 0.2171], ["N", 0.0, 0.8333, 0.2171], ["N", 1.0, 0.3333, 0.2171], ["H", 0.3333, 1.0, 0.2372], ["H", 0.1667, 0.1667, 0.2372], ["H", 0.3333, 0.5, 0.2372], ["H", 0.5, 0.8333, 0.2372], ["H", 0.6667, 0.6667, 0.2372], ["H", 0.6667, 0.1667, 0.2372], ["H", 0.8333, 0.5, 0.2372], ["H", 0.0, 0.8333, 0.2372], ["H", 1.0, 0.3333, 0.2372], ["O", 0.3319, 0.6942, 0.589], ["O", 0.9799, 0.5846, 0.5829], ["O", 0.7391, 0.2896, 0.6851], ["O", 0.0996, 0.1425, 0.6792], ["O", 0.4362, 0.1555, 0.9222], ["Nb", 0.5444, 0.5331, 0.6222], ["O", 0.0411, 0.9707, 0.6425], ["O", 0.4973, 0.9742, 0.5895], ["O", 0.614, 0.6918, 0.9226], ["O", 0.7279, 0.2581, 0.8724], ["O", 0.6618, 0.1874, 0.6313], ["Nb", 0.3604, 0.0787, 0.7373], ["O", 0.3407, 0.1835, 0.5858], ["O", 0.8737, 0.5332, 0.8772], ["Nb", 0.1088, 0.3496, 0.7461], ["O", 0.3742, 0.6886, 0.7726], ["Si", 0.3449, 0.8395, 0.5998], ["Nb", 0.7503, 0.2503, 0.7202], ["Si", 0.7128, 0.1008, 0.948], ["O", 0.1273, 0.6416, 0.8987], ["Nb", 0.1935, 0.47, 0.6198], ["O", 0.2907, 0.1382, 0.7646], ["O", 0.5494, 0.1834, 0.7338], ["O", 0.3604, 0.7004, 0.8714], ["O", 0.5789, 0.3886, 0.6312], ["O", 0.6432, 0.4264, 0.8479], ["O", 0.0709, 0.5047, 0.7537], ["O", 0.2346, 0.4063, 0.7792], ["Nb", 0.6641, 0.9527, 0.8134], ["O", 0.1582, 0.9318, 0.9142], ["O", 0.8629, 0.0049, 0.6224], ["O", 0.6631, 0.0553, 0.7055], ["O", 0.056, 0.3409, 0.8249], ["Si", 0.92, 0.4642, 0.7658], ["O", 0.5149, 0.572, 0.8624], ["O", 0.8872, 0.8966, 0.9114], ["Si", 0.2933, 0.6937, 0.9], ["O", 0.5671, 0.8072, 0.8384], ["O", 0.6604, 0.3286, 0.5878], ["Nb", 0.2347, 0.3706, 0.814], ["O", 0.0617, 0.3395, 0.6419], ["O", 0.8227, 0.7331, 0.5847], ["O", 0.2599, 0.0639, 0.7075], ["Si", 0.9652, 0.5287, 0.9018], ["O", 0.7777, 0.0019, 0.9355], ["O", 0.8397, 0.203, 0.9668], ["O", 0.9411, 0.761, 0.8279], ["O", 0.3231, 0.0619, 0.6363], ["O", 0.8915, 0.5393, 0.9288], ["O", 0.624, 0.9498, 0.6434], ["Si", 0.4957, 0.4177, 0.8561], ["Si", 0.6855, 0.3328, 0.6188], ["Nb", 0.7812, 0.8066, 0.9425], ["Nb", 0.6886, 0.0121, 0.6091], ["O", 0.8005, 0.4074, 0.7431], ["Si", 0.772, 0.4081, 0.8574], ["O", 0.1765, 0.3328, 0.9647], ["O", 0.2507, 0.1348, 0.9626], ["O", 0.8111, 0.1662, 0.5885], ["Nb", 0.6587, 0.0945, 0.6702], ["O", 0.7449, 0.9008, 0.7913], ["O", 0.225, 0.4016, 0.7208], ["Nb", 0.2122, 0.0868, 0.6111], ["O", 0.7007, 0.3654, 0.9651], ["O", 0.0664, 0.153, 0.9267], ["O", 0.1582, 0.1705, 0.8053], ["Nb", 0.3016, 0.9617, 0.9318], ["O", 0.5184, 0.5224, 0.5873], ["O", 0.8853, 0.3325, 0.7857], ["O", 0.9745, 0.7289, 0.6246], ["Nb", 0.4505, 0.6206, 0.9449], ["Si", 0.3287, 0.9376, 0.6529], ["Si", 0.8115, 0.2305, 0.8957], ["O", 0.8702, 0.1219, 0.8905], ["O", 0.8596, 0.4083, 0.8319], ["Si", 0.8997, 0.3053, 0.8167], ["O", 0.1614, 0.3961, 0.5868], ["O", 0.7926, 0.1416, 0.8233], ["O", 0.7081, 0.177, 0.921], ["O", 0.9175, 0.915, 0.9679], ["O", 0.782, 0.6351, 0.96], ["Si", 0.9145, 0.0547, 0.9145], ["O", 0.8523, 0.1282, 0.6662], ["O", 0.1887, 0.2277, 0.6236], ["O", 0.3798, 0.3506, 0.833], ["O", 0.1856, 0.8564, 0.6694], ["O", 0.0666, 0.1597, 0.7562], ["O", 0.6614, 0.8612, 0.5885], ["O", 0.3775, 0.5243, 0.634], ["O", 0.3652, 0.8461, 0.914], ["Si", 0.1334, 0.0996, 0.7768], ["O", 0.1155, 0.5859, 0.6245], ["Si", 0.9763, 0.5894, 0.6144], ["O", 0.0514, 0.9296, 0.7787], ["Nb", 0.1028, 0.964, 0.6824], ["O", 0.2249, 0.8706, 0.5886], ["O", 0.6165, 0.4327, 0.9225], ["Si", 0.4435, 0.6584, 0.8503], ["O", 0.4481, 0.3208, 0.8822], ["O", 0.0399, 0.9836, 0.5894], ["O", 0.3463, 0.8389, 0.6315], ["O", 0.1938, 0.7794, 0.8025], ["O", 0.3372, 0.329, 0.926], ["Nb", 0.0056, 0.1444, 0.6495], ["Nb", 0.0147, 0.7666, 0.7982], ["O", 0.9172, 0.2592, 0.7275], ["Si", 0.7424, 0.4847, 0.9436], ["O", 0.9154, 0.5915, 0.7806], ["Nb", 0.8817, 0.8304, 0.6154], ["O", 0.9528, 0.3759, 0.902], ["O", 0.3215, 0.5842, 0.9168], ["O", 0.5175, 0.9655, 0.7953], ["O", 0.7015, 0.7013, 0.6322], ["O", 0.3345, 0.5627, 0.8276], ["O", 0.3545, 0.6795, 0.9663], ["O", 0.63, 0.7884, 0.9661], ["O", 0.5625, 0.0209, 0.9627], ["O", 0.8406, 0.4568, 0.6268], ["Nb", 0.3494, 0.8243, 0.7798], ["O", 0.2225, 0.8612, 0.9638], ["Si", 0.4609, 0.3061, 0.9134], ["Si", 0.2058, 0.2341, 0.9454], ["O", 0.4739, 0.4967, 0.9656], ["O", 0.3219, 0.9003, 0.7473], ["O", 0.4594, 0.0135, 0.6723], ["O", 0.9552, 0.8501, 0.6987]]}, "structure_after_r2scan": {"lattice_angstrom": [[9.567, 5.524, 0.0], [-9.567, 5.524, 0.0], [0.0, 0.0, 50.791]], "sites_fractional": [["Ga", 0.9988, 0.5051, 0.5518], ["Ga", 0.1716, 0.8334, 0.5528], ["Ga", 0.0045, 0.9955, 0.5535], ["Ga", 0.1656, 0.3368, 0.5525], ["Ga", 0.3346, 0.6673, 0.5516], ["Ga", 0.337, 0.1694, 0.5504], ["Ga", 0.5038, 0.5009, 0.5513], ["Ga", 0.6667, 0.8323, 0.552], ["Ga", 0.5026, 0.9995, 0.5521], ["Ga", 0.6677, 0.3311, 0.553], ["Ga", 0.835, 0.667, 0.5509], ["Ga", 0.8339, 0.1658, 0.5533], ["N", 0.1684, 0.6674, 0.539], ["N", 0.3373, 0.0021, 0.5394], ["N", 0.1656, 0.1684, 0.5406], ["N", 0.3353, 0.5, 0.5402], ["N", 0.5017, 0.8336, 0.5389], ["N", 0.5035, 0.3351, 0.5394], ["N", 0.667, 0.6677, 0.539], ["N", 0.8391, 0.9995, 0.5409], ["N", 0.6678, 0.1648, 0.5398], ["N", 0.8288, 0.4984, 0.5391], ["N", 0.0059, 0.8327, 0.5396], ["N", 0.998, 0.3353, 0.5405], ["Ga", 0.1668, 0.6671, 0.5011], ["Ga", 0.3341, 0.9997, 0.5012], ["Ga", 0.1657, 0.1667, 0.5016], ["Ga", 0.3337, 0.5003, 0.5014], ["Ga", 0.5003, 0.8336, 0.5011], ["Ga", 0.5013, 0.3339, 0.5011], ["Ga", 0.6666, 0.6671, 0.501], ["Ga", 0.8344, 0.0001, 0.5019], ["Ga", 0.6666, 0.1663, 0.5015], ["Ga", 0.8322, 0.4995, 0.5011], ["Ga", 0.0014, 0.8335, 0.5013], ["Ga", 0.9992, 0.3335, 0.5017], ["N", 0.0, 0.5, 0.4887], ["N", 0.1667, 0.8333, 0.4887], ["N", 0.0, 0.0, 0.4887], ["N", 0.1667, 0.3333, 0.4887], ["N", 0.3333, 0.6667, 0.4887], ["N", 0.3333, 0.1667, 0.4887], ["N", 0.5, 0.5, 0.4887], ["N", 0.6667, 0.8333, 0.4887], ["N", 0.5, 0.0, 0.4887], ["N", 0.6667, 0.3333, 0.4887], ["N", 0.8333, 0.6667, 0.4887], ["N", 0.8333, 0.1667, 0.4887], ["Ga", 0.0, 0.5, 0.4501], ["Ga", 0.1667, 0.8333, 0.4501], ["Ga", 0.0, 0.0, 0.4501], ["Ga", 0.1667, 0.3333, 0.4501], ["Ga", 0.3333, 0.6667, 0.4501], ["Ga", 0.3333, 0.1667, 0.4501], ["Ga", 0.5, 0.5, 0.4501], ["Ga", 0.6667, 0.8333, 0.4501], ["Ga", 0.5, 0.0, 0.4501], ["Ga", 0.6667, 0.3333, 0.4501], ["Ga", 0.8333, 0.6667, 0.4501], ["Ga", 0.8333, 0.1667, 0.4501], ["N", 0.1667, 0.6667, 0.4375], ["N", 0.3333, 1.0, 0.4375], ["N", 0.1667, 0.1667, 0.4375], ["N", 0.3333, 0.5, 0.4375], ["N", 0.5, 0.8333, 0.4375], ["N", 0.5, 0.3333, 0.4375], ["N", 0.6667, 0.6667, 0.4375], ["N", 0.8333, 1.0, 0.4375], ["N", 0.6667, 0.1667, 0.4375], ["N", 0.8333, 0.5, 0.4375], ["N", 0.0, 0.8333, 0.4375], ["N", 1.0, 0.3333, 0.4375], ["Ga", 0.1667, 0.6667, 0.399], ["Ga", 0.3333, 1.0, 0.399], ["Ga", 0.1667, 0.1667, 0.399], ["Ga", 0.3333, 0.5, 0.399], ["Ga", 0.5, 0.8333, 0.399], ["Ga", 0.5, 0.3333, 0.399], ["Ga", 0.6667, 0.6667, 0.399], ["Ga", 0.8333, 1.0, 0.399], ["Ga", 0.6667, 0.1667, 0.399], ["Ga", 0.8333, 0.5, 0.399], ["Ga", 0.0, 0.8333, 0.399], ["Ga", 1.0, 0.3333, 0.399], ["N", 0.0, 0.5, 0.3864], ["N", 0.1667, 0.8333, 0.3864], ["N", 0.0, 0.0, 0.3864], ["N", 0.1667, 0.3333, 0.3864], ["N", 0.3333, 0.6667, 0.3864], ["N", 0.3333, 0.1667, 0.3864], ["N", 0.5, 0.5, 0.3864], ["N", 0.6667, 0.8333, 0.3864], ["N", 0.5, 0.0, 0.3864], ["N", 0.6667, 0.3333, 0.3864], ["N", 0.8333, 0.6667, 0.3864], ["N", 0.8333, 0.1667, 0.3864], ["Ga", 0.0, 0.5, 0.3479], ["Ga", 0.1667, 0.8333, 0.3479], ["Ga", 0.0, 0.0, 0.3479], ["Ga", 0.1667, 0.3333, 0.3479], ["Ga", 0.3333, 0.6667, 0.3479], ["Ga", 0.3333, 0.1667, 0.3479], ["Ga", 0.5, 0.5, 0.3479], ["Ga", 0.6667, 0.8333, 0.3479], ["Ga", 0.5, 0.0, 0.3479], ["Ga", 0.6667, 0.3333, 0.3479], ["Ga", 0.8333, 0.6667, 0.3479], ["Ga", 0.8333, 0.1667, 0.3479], ["N", 0.1667, 0.6667, 0.3353], ["N", 0.3333, 1.0, 0.3353], ["N", 0.1667, 0.1667, 0.3353], ["N", 0.3333, 0.5, 0.3353], ["N", 0.5, 0.8333, 0.3353], ["N", 0.5, 0.3333, 0.3353], ["N", 0.6667, 0.6667, 0.3353], ["N", 0.8333, 1.0, 0.3353], ["N", 0.6667, 0.1667, 0.3353], ["N", 0.8333, 0.5, 0.3353], ["N", 0.0, 0.8333, 0.3353], ["N", 1.0, 0.3333, 0.3353], ["H", 0.3333, 1.0, 0.3152], ["H", 0.1667, 0.1667, 0.3152], ["H", 0.3333, 0.5, 0.3152], ["H", 0.5, 0.8333, 0.3152], ["H", 0.6667, 0.6667, 0.3152], ["H", 0.6667, 0.1667, 0.3152], ["H", 0.8333, 0.5, 0.3152], ["H", 0.0, 0.8333, 0.3152], ["H", 1.0, 0.3333, 0.3152], ["Ga", 0.9993, 0.4997, 0.0059], ["Ga", 0.1739, 0.8377, 0.9979], ["Ga", 0.9918, 0.9913, 0.9997], ["Ga", 0.1675, 0.3323, 0.9999], ["Ga", 0.3348, 0.667, 0.0016], ["Ga", 0.3205, 0.1613, 0.9976], ["Ga", 0.4963, 0.4975, 0.0013], ["Ga", 0.6615, 0.83, 0.0011], ["Ga", 0.5066, 0.0019, 0.9982], ["Ga", 0.665, 0.3316, 0.0], ["Ga", 0.8302, 0.6667, 0.9983], ["Ga", 0.8333, 0.1692, 0.0015], ["N", 0.1667, 0.6681, 0.0124], ["N", 0.3391, 0.005, 0.0112], ["N", 0.1569, 0.1603, 0.0129], ["N", 0.3308, 0.4983, 0.0139], ["N", 0.499, 0.8357, 0.0135], ["N", 0.4937, 0.3274, 0.0114], ["N", 0.6668, 0.664, 0.013], ["N", 0.8286, 0.9986, 0.013], ["N", 0.6661, 0.1689, 0.0134], ["N", 0.8327, 0.5025, 0.0125], ["N", 0.0022, 0.8275, 0.0117], ["N", 0.0027, 0.3351, 0.0133], ["Ga", 0.1683, 0.669, 0.0514], ["Ga", 0.3353, 0.0018, 0.0499], ["Ga", 0.1655, 0.1655, 0.0508], ["Ga", 0.3329, 0.4995, 0.0515], ["Ga", 0.5005, 0.8349, 0.0513], ["Ga", 0.498, 0.3314, 0.0503], ["Ga", 0.667, 0.6664, 0.0512], ["Ga", 0.8329, 0.9996, 0.0511], ["Ga", 0.6655, 0.1662, 0.0511], ["Ga", 0.8316, 0.5008, 0.0515], ["Ga", 0.0006, 0.8323, 0.0503], ["Ga", 0.0009, 0.3322, 0.0518], ["N", 0.0, 0.5, 0.0637], ["N", 0.1667, 0.8333, 0.0637], ["N", 0.0, 0.0, 0.0637], ["N", 0.1667, 0.3333, 0.0637], ["N", 0.3333, 0.6667, 0.0637], ["N", 0.3333, 0.1667, 0.0637], ["N", 0.5, 0.5, 0.0637], ["N", 0.6667, 0.8333, 0.0637], ["N", 0.5, 0.0, 0.0637], ["N", 0.6667, 0.3333, 0.0637], ["N", 0.8333, 0.6667, 0.0637], ["N", 0.8333, 0.1667, 0.0637], ["Ga", 0.0, 0.5, 0.1023], ["Ga", 0.1667, 0.8333, 0.1023], ["Ga", 0.0, 0.0, 0.1023], ["Ga", 0.1667, 0.3333, 0.1023], ["Ga", 0.3333, 0.6667, 0.1023], ["Ga", 0.3333, 0.1667, 0.1023], ["Ga", 0.5, 0.5, 0.1023], ["Ga", 0.6667, 0.8333, 0.1023], ["Ga", 0.5, 0.0, 0.1023], ["Ga", 0.6667, 0.3333, 0.1023], ["Ga", 0.8333, 0.6667, 0.1023], ["Ga", 0.8333, 0.1667, 0.1023], ["N", 0.1667, 0.6667, 0.1149], ["N", 0.3333, 1.0, 0.1149], ["N", 0.1667, 0.1667, 0.1149], ["N", 0.3333, 0.5, 0.1149], ["N", 0.5, 0.8333, 0.1149], ["N", 0.5, 0.3333, 0.1149], ["N", 0.6667, 0.6667, 0.1149], ["N", 0.8333, 1.0, 0.1149], ["N", 0.6667, 0.1667, 0.1149], ["N", 0.8333, 0.5, 0.1149], ["N", 0.0, 0.8333, 0.1149], ["N", 1.0, 0.3333, 0.1149], ["Ga", 0.1667, 0.6667, 0.1534], ["Ga", 0.3333, 1.0, 0.1534], ["Ga", 0.1667, 0.1667, 0.1534], ["Ga", 0.3333, 0.5, 0.1534], ["Ga", 0.5, 0.8333, 0.1534], ["Ga", 0.5, 0.3333, 0.1534], ["Ga", 0.6667, 0.6667, 0.1534], ["Ga", 0.8333, 1.0, 0.1534], ["Ga", 0.6667, 0.1667, 0.1534], ["Ga", 0.8333, 0.5, 0.1534], ["Ga", 0.0, 0.8333, 0.1534], ["Ga", 1.0, 0.3333, 0.1534], ["N", 0.0, 0.5, 0.166], ["N", 0.1667, 0.8333, 0.166], ["N", 0.0, 0.0, 0.166], ["N", 0.1667, 0.3333, 0.166], ["N", 0.3333, 0.6667, 0.166], ["N", 0.3333, 0.1667, 0.166], ["N", 0.5, 0.5, 0.166], ["N", 0.6667, 0.8333, 0.166], ["N", 0.5, 0.0, 0.166], ["N", 0.6667, 0.3333, 0.166], ["N", 0.8333, 0.6667, 0.166], ["N", 0.8333, 0.1667, 0.166], ["Ga", 0.0, 0.5, 0.2045], ["Ga", 0.1667, 0.8333, 0.2045], ["Ga", 0.0, 0.0, 0.2045], ["Ga", 0.1667, 0.3333, 0.2045], ["Ga", 0.3333, 0.6667, 0.2045], ["Ga", 0.3333, 0.1667, 0.2045], ["Ga", 0.5, 0.5, 0.2045], ["Ga", 0.6667, 0.8333, 0.2045], ["Ga", 0.5, 0.0, 0.2045], ["Ga", 0.6667, 0.3333, 0.2045], ["Ga", 0.8333, 0.6667, 0.2045], ["Ga", 0.8333, 0.1667, 0.2045], ["N", 0.1667, 0.6667, 0.2171], ["N", 0.3333, 1.0, 0.2171], ["N", 0.1667, 0.1667, 0.2171], ["N", 0.3333, 0.5, 0.2171], ["N", 0.5, 0.8333, 0.2171], ["N", 0.5, 0.3333, 0.2171], ["N", 0.6667, 0.6667, 0.2171], ["N", 0.8333, 1.0, 0.2171], ["N", 0.6667, 0.1667, 0.2171], ["N", 0.8333, 0.5, 0.2171], ["N", 0.0, 0.8333, 0.2171], ["N", 1.0, 0.3333, 0.2171], ["H", 0.3333, 1.0, 0.2372], ["H", 0.1667, 0.1667, 0.2372], ["H", 0.3333, 0.5, 0.2372], ["H", 0.5, 0.8333, 0.2372], ["H", 0.6667, 0.6667, 0.2372], ["H", 0.6667, 0.1667, 0.2372], ["H", 0.8333, 0.5, 0.2372], ["H", 0.0, 0.8333, 0.2372], ["H", 1.0, 0.3333, 0.2372], ["O", 0.3286, 0.6873, 0.5873], ["O", 0.9813, 0.5589, 0.5844], ["O", 0.7372, 0.261, 0.6855], ["O", 0.0846, 0.1029, 0.6806], ["O", 0.4353, 0.1444, 0.9234], ["Nb", 0.5387, 0.5091, 0.6232], ["O", 0.0371, 0.9448, 0.6423], ["O", 0.4953, 0.9652, 0.5894], ["O", 0.6122, 0.6869, 0.9224], ["O", 0.7246, 0.247, 0.8725], ["O", 0.6576, 0.1644, 0.6316], ["Nb", 0.3551, 0.0516, 0.7389], ["O", 0.3323, 0.1744, 0.5865], ["O", 0.8729, 0.5212, 0.8769], ["Nb", 0.0974, 0.309, 0.7468], ["O", 0.3787, 0.649, 0.7654], ["Si", 0.3418, 0.8289, 0.5991], ["Nb", 0.7422, 0.222, 0.7212], ["Si", 0.7116, 0.0938, 0.948], ["O", 0.1248, 0.6298, 0.9], ["Nb", 0.1789, 0.4239, 0.6226], ["O", 0.292, 0.1165, 0.7663], ["O", 0.5433, 0.1606, 0.734], ["O", 0.3472, 0.6745, 0.8708], ["O", 0.5741, 0.3647, 0.6316], ["O", 0.6435, 0.4153, 0.8478], ["O", 0.0655, 0.4695, 0.7526], ["O", 0.2305, 0.3774, 0.7791], ["Nb", 0.6804, 0.9286, 0.8157], ["O", 0.1613, 0.9183, 0.9133], ["O", 0.8534, 0.9752, 0.6232], ["O", 0.6474, 0.0251, 0.7063], ["O", 0.0563, 0.3228, 0.8255], ["Si", 0.9196, 0.4368, 0.766], ["O", 0.5053, 0.5497, 0.8636], ["O", 0.8871, 0.8895, 0.9117], ["Si", 0.2895, 0.6778, 0.8998], ["O", 0.567, 0.7889, 0.8407], ["O", 0.6587, 0.3095, 0.5882], ["Nb", 0.2333, 0.3497, 0.8141], ["O", 0.035, 0.2995, 0.6439], ["O", 0.8226, 0.7143, 0.5851], ["O", 0.2394, 0.0188, 0.7104], ["Si", 0.962, 0.5177, 0.9019], ["O", 0.7769, 0.9948, 0.9358], ["O", 0.8386, 0.1971, 0.9667], ["O", 0.9808, 0.7278, 0.831], ["O", 0.3146, 0.0399, 0.6364], ["O", 0.8874, 0.5309, 0.9286], ["O", 0.6135, 0.9256, 0.6429], ["Si", 0.4937, 0.3999, 0.8563], ["Si", 0.6822, 0.3107, 0.6192], ["Nb", 0.7782, 0.7983, 0.9423], ["Nb", 0.6843, 0.9932, 0.6095], ["O", 0.7975, 0.3806, 0.7436], ["Si", 0.772, 0.396, 0.8571], ["O", 0.1768, 0.3305, 0.9644], ["O", 0.2466, 0.1308, 0.9634], ["O", 0.812, 0.1494, 0.5892], ["Nb", 0.6499, 0.0673, 0.6712], ["O", 0.7833, 0.8783, 0.7997], ["O", 0.2083, 0.3513, 0.7208], ["Nb", 0.2061, 0.0708, 0.6117], ["O", 0.6987, 0.3576, 0.9651], ["O", 0.064, 0.1458, 0.9271], ["O", 0.1567, 0.1481, 0.8073], ["Nb", 0.3038, 0.948, 0.931], ["O", 0.5198, 0.5066, 0.5881], ["O", 0.8846, 0.3067, 0.7863], ["O", 0.9743, 0.7032, 0.625], ["Nb", 0.449, 0.6142, 0.9452], ["Si", 0.3217, 0.9148, 0.6525], ["Si", 0.8082, 0.2198, 0.8957], ["O", 0.8671, 0.1116, 0.8905], ["O", 0.8595, 0.391, 0.832], ["Si", 0.8986, 0.2847, 0.8176], ["O", 0.1578, 0.3705, 0.5883], ["O", 0.7903, 0.1227, 0.8249], ["O", 0.7046, 0.1673, 0.921], ["O", 0.9134, 0.9054, 0.9681], ["O", 0.7775, 0.6263, 0.96], ["Si", 0.913, 0.047, 0.9147], ["O", 0.8353, 0.0811, 0.6685], ["O", 0.1804, 0.209, 0.6261], ["O", 0.3805, 0.3328, 0.8328], ["O", 0.1787, 0.8276, 0.6687], ["O", 0.0581, 0.1224, 0.7587], ["O", 0.6535, 0.8443, 0.5881], ["O", 0.3688, 0.4944, 0.6351], ["O", 0.3675, 0.8323, 0.9133], ["Si", 0.1337, 0.0713, 0.7794], ["O", 0.1126, 0.551, 0.626], ["Si", 0.9764, 0.5616, 0.6157], ["O", 0.0646, 0.9029, 0.782], ["Nb", 0.0922, 0.9272, 0.6834], ["O", 0.2225, 0.8637, 0.5885], ["O", 0.6125, 0.4225, 0.9225], ["Si", 0.4383, 0.6379, 0.8505], ["O", 0.4472, 0.3005, 0.8821], ["O", 0.0362, 0.9702, 0.5899], ["O", 0.3397, 0.8194, 0.6306], ["O", 0.2115, 0.7399, 0.8001], ["O", 0.3349, 0.3178, 0.9256], ["Nb", 0.9903, 0.1078, 0.6512], ["Nb", 0.037, 0.7371, 0.7995], ["O", 0.901, 0.2171, 0.7293], ["Si", 0.7389, 0.4761, 0.9436], ["O", 0.9227, 0.5675, 0.7807], ["Nb", 0.8801, 0.8042, 0.6165], ["O", 0.9489, 0.3648, 0.9025], ["O", 0.3193, 0.5709, 0.9172], ["O", 0.542, 0.917, 0.7916], ["O", 0.6984, 0.6766, 0.6325], ["O", 0.3382, 0.5479, 0.8261], ["O", 0.3503, 0.6714, 0.9663], ["O", 0.6266, 0.7819, 0.966], ["O", 0.5617, 0.0139, 0.9629], ["O", 0.8372, 0.4322, 0.6279], ["Nb", 0.3661, 0.7856, 0.7771], ["O", 0.2261, 0.8573, 0.9637], ["Si", 0.4584, 0.2934, 0.9136], ["Si", 0.2043, 0.229, 0.9455], ["O", 0.4723, 0.4892, 0.9655], ["O", 0.3295, 0.8786, 0.7484], ["O", 0.451, 0.9904, 0.6723], ["O", 0.9385, 0.8041, 0.6967]]}, "definitions": "The barrier for holes is the channel's valence edge less the insulator's, and that for electrons is the insulator's conduction edge less the channel's. By our own rule, the glass's valence edge passes over one filled level for every 20 anions, which in oxides usually puts it 0.2 to 0.7 eV under the highest, and with nitrogen can put it further. Its conduction edge passes over up to as many empty levels that are spread over fewer than ten atoms.", "run_times": ["r²SCAN and HSE06 on the channel's crystal (4 atoms): 11 s on 16 vCPUs (Intel Xeon).", "melt, quench and vibrations of the glass with PET-MAD, 6 runs (104 atoms): 958 to 1,610 s each on 4 vCPUs (AMD EPYC, Intel Xeon).", "r²SCAN relaxation of the glass in the DFT code, 6 runs (104 atoms): 196 to 941 s each on 16 vCPUs (AMD EPYC, Intel Xeon).", "levels of the glass in the DFT code, once with HSE06 and twice with dielectric-dependent PBE0, 6 runs (104 atoms): 243 to 630 s each on 16 vCPUs (AMD EPYC, Intel Xeon).", "melt and quench of the insulator on the channel with PET-MAD, 10 runs (294 atoms): 771 to 1,895 s each on 16 vCPUs (AMD EPYC, Intel Xeon).", "r²SCAN relaxation of the stack in the DFT code, 10 runs (384 atoms): 396 to 852 s each on 16 vCPUs (AMD EPYC, Intel Xeon)."]}